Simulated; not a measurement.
{"formula": "Ce2RhIr", "space_group": "P2_1/m", "property": "Mössbauer parameters", "of": {"nucleus": "193Ir"}, "method": {"name": "r²SCAN", "program": "dft", "known_error": "These runs use's own PAW data, which differ from the ground state's."}, "notes": ["Spin–orbit coupling is left out, which can move the gradients at and beside Ce and Ir. In our tests it moved some heavy elements' by next to nothing, and Bi's in Bi₂Se₃ by over half.", "The remaining notes are on the crystal's structure and ground state.", "r²SCAN leaves the 4f electron of trivalent Ce at the Fermi level, which can make an insulator a metal. A partly filled 4f shell has several states in r²SCAN, and a calculation can end in one that is up to 0.1 eV per atom above the lowest."], "values": {"sites": {"Ir": {"isomer_shift_mm_per_s": 3.03, "quadrupole_splitting_mm_per_s": -4.85, "Vzz_1e21_V_per_m2": -30.6, "asymmetry": 0.4, "Vzz_axis": "towards a neighbouring Ce"}}}, "structure": {"cell": {"a": 6.014, "b": 3.99, "c": 7.637, "beta": 108.68}, "sites": [["Ce", "2e", 0.2252, 0.25, 0.4319], ["Ce", "2e", 0.2288, 0.25, 0.9323], ["Rh", "2e", 0.6959, 0.25, 0.7987], ["Ir", "2e", 0.6913, 0.25, 0.2975]], "relaxed_in": "r²SCAN", "starting_structure": "a calculated one from the Alexandria database"}, "ground_state": {"method": "r²SCAN", "program": "dft", "energy_above_hull_meV_per_atom": 0, "magnetic_order": "none"}, "notes_on_the_results": {"notes": ["The parameters are for atoms at rest. Velocities are for the γ ray of 73 keV. The splitting has the sign of eQVzz, for the ground level's tabulated quadrupole moment Q of +751 mb (Stone, IAEA, INDC(NDS)-0833, 2021).", "By Löwdin's projections in the DFT code, Ir's d orbitals hold 7.98 electrons, and dxy + dx²−y² − (dxz + dyz)/2 − dz² is −0.01, with z along the axis of Vzz. These counts move charge from anions to cations, so they compare only between sites with like neighbours, and to about 0.03 electron. A positive imbalance makes Vzz more positive, but uneven p orbitals, which aren't counted, often outweigh it.", "The isomer shift is against Ir metal, from the density at the nucleus by a straight line that is fitted to the measured shifts of 7 sites. So few sites make the known error itself unsure, and five of them are complex ions, which we calculated in salts of our own choice."]}, "run_times": {"this_property": ["r²SCAN single point with electric field gradients (8 atoms, 2,288 k-points): 93 s on 16 vCPUs (Intel Xeon).", "r²SCAN single point with electric field gradients on a coarser k-mesh as a check (8 atoms, 1,008 k-points): 41 s on 4 vCPUs (AMD EPYC).", "r²SCAN single point (8 atoms, 528 k-points): 48 s on 16 vCPUs (Intel Xeon).", "Together these used 40 vCPU-minutes."]}}